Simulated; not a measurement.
{"formula": "GaAl3As4", "space_group": "P-43m", "property": "core-level binding energy in X-ray photoemission", "of": {"line": "Ga 2p3/2"}, "method": {"name": "HSE06 without the valence electrons' spin–orbit coupling, with a core electron taken out of one atom in a supercell of 32 atoms, and the valence electrons relaxed (ΔSCF)", "program": "dft", "known_error": "In our tests without moments, this calculation in HSE06 put 15 measured lines of elements past Ti too low by 0.4 to 2.8 eV, so only differences between one element's crystals should be set against measurements."}, "notes": ["The hole leaves the supercell charged. The DFT code adds 0.26 eV for its periodic images, with the electrons' permittivity of 9.0 that it gives in r²SCAN.", "Counted from the valence band's top, an energy tells as much of that top as of the atom's charge, and a spectrum that is counted from the Fermi level would lie higher.", "The energies are the calculation's own, with no measured line to set their scale. In the supercell, the DFT code's search for a lower state of the electrons was off. Satellites, vibrations and surfaces are left out.", "The remaining notes are on the crystal's structure and ground state.", "The gap in r²SCAN is typically 20 to 30% too narrow, by our tests."], "values": {"binding_energy_from_the_valence_band_top_eV": 1113.48, "counted_from": "the valence band's top"}, "structure": {"cell": {"a": 5.677}, "sites": [["Ga", "1a", 0, 0, 0], ["Al", "3c", 0, 0.5, 0.5], ["As", "4e", 0.2504, 0.2504, 0.2504]], "relaxed_in": "r²SCAN", "starting_structure": "an ordered model of a disordered alloy, made by putting other elements into a structure from the Materials Project or the Crystallography Open Database and relaxing it with the learned potential PET-OMat"}, "ground_state": {"method": "r²SCAN", "program": "dft", "energy_above_hull_meV_per_atom": 3, "magnetic_order": "none"}, "notes_on_the_results": {"notes": ["The same calculation in plain r²SCAN gives 1119.10 eV. Part of that difference is the core's own, and alike in all of the element's crystals."]}, "run_times": {"this_property": ["HSE06 single point (8 atoms, 108 k-points): 17 s on 16 vCPUs (AMD EPYC).", "r²SCAN DFPT permittivity and Born charges with their ground state (8 atoms, 5×5×5 k-mesh, 5×5×5 k-mesh for the density and further k-points of its own for the field's response): 31 s on 4 vCPUs (AMD EPYC).", "pydefect, image-charge correction: 2 s on 4 vCPUs (AMD EPYC).", "HSE06 ΔSCF core-level binding energy from a ground state and a spin-polarised core-hole run (32 atoms, 3×3×3 k-mesh): 7.9 min on 16 vCPUs (AMD EPYC).", "r²SCAN single point (8 atoms, 108 k-points): 6 s on 4 vCPUs (AMD EPYC).", "r²SCAN ΔSCF core-level binding energy from a ground state and a spin-polarised core-hole run (32 atoms, 3×3×3 k-mesh): 28 s on 16 vCPUs (AMD EPYC).", "Together these used 2.4 vCPU-hours."]}}